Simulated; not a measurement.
{"formula": "Sc6AuZn5", "space_group": "Cmmm", "property": "plasma frequency and Fermi velocity", "method": {"name": "r²SCAN", "program": "The DFT code and BoltzTraP2 26.3.1", "known_error": "In our tests on 28 metals, its plasma frequencies missed the measured ones by 13% in the median and were mostly too high, most of all in the magnets Fe and FeSn, at 1.7 and 2.6 times the measured."}, "notes": ["BoltzTraP2 interpolated the bands from 2760 irreducible k-points. The sums over the Fermi surface are at 300 K, without spin–orbit coupling. The plasma frequency is Drude's, unscreened. All electrons are taken to have one mean free path λ, which isn't calculated. Correlations that make electrons heavier are left out."], "values": {"plasma_frequency_eV": 3.53, "rms_fermi_velocity_1e5_m_per_s": 3.61, "resistivity_times_mean_free_path_1e-16_ohm_m2": 15.1, "lowest_plasma_frequency_eV": 2.86, "highest_plasma_frequency_eV": 4.07, "resistivity_times_mean_free_path_along_best_axis_1e-16_ohm_m2": 11.5, "resistivity_times_mean_free_path_along_worst_axis_1e-16_ohm_m2": 23.2}, "structure": {"cell": {"a": 4.729, "b": 14.184, "c": 6.654}, "sites": [["Sc", "4k", 0, 0, 0.2508], ["Sc", "8n", 0, 0.3331, 0.2516], ["Au", "2b", 0.5, 0, 0], ["Zn", "2c", 0.5, 0, 0.5], ["Zn", "4i", 0, 0.1712, 0], ["Zn", "4j", 0, 0.1673, 0.5]], "relaxed_in": "r²SCAN", "starting_structure": "a calculated one from the Alexandria database"}, "ground_state": {"method": "r²SCAN", "program": "dft", "energy_above_hull_meV_per_atom": 0, "magnetic_order": "none"}, "notes_on_the_results": {"notes": ["The plasma frequency is 4.07 eV along a, 3.57 along b and 2.86 along c, with a root mean square of 3.53. On their own k-mesh, these sums have 0.68 states per eV and atom at the Fermi level.", "The resistivity times λ is 11.5 × 10⁻¹⁶ Ω m² along a, 14.6 along b and 23.2 along c, with a harmonic mean of 15.1."]}, "run_times": {"this_property": ["r²SCAN single point with band energies, 6 runs (12 atoms, 192 k-points): from 16 s (bands at 70 k-points) to 53 s (bands at 430 k-points) on 4 vCPUs, summing to 3.3 min.", "r²SCAN single point with band energies, 3 runs (12 atoms, 192 k-points): from 4 s to 5 s (both of those: bands at 1,380 k-points) on one H100 GPU, summing to 13 s.", "r²SCAN single point with band energies (12 atoms, 192 k-points, bands at 320 k-points): 23 s on 16 vCPUs (AMD EPYC).", "BoltzTraP2, band interpolation and Boltzmann transport, 5 runs (12 atoms, 8 bands): from 3 s (70 irreducible k-points) to 40 s (2,760 irreducible k-points) on 4 vCPUs (Intel Xeon), summing to 58 s.", "Together these used 23 vCPU-minutes and 13 s of an H100."]}}